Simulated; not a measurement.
{"formula": "La4CoBi", "space_group": "C2/m", "property": "optical response and colour of a metal", "method": {"name": "r²SCAN", "program": "dft", "known_error": "In our tests on 21 metals, its reflectance near 633 nm missed the measured one by 4 percentage points in the median, but by 19 to 28 in copper, TiN and AuAl₂, and in an earlier test by 38 in VN."}, "notes": ["The spectrum is that of independent particles, without local fields or spin–orbit coupling. The free electrons' damping isn't calculated, but taken as 0.1 eV. The transitions between bands are smeared by 0.1 eV, and their lifetimes, which would smooth peaks and dips, are left out.", "A reflectance is a flat surface's at normal incidence, and the colour is that of its mirror reflection in daylight. They and ε are means over polarisations. The film is free-standing and has that mean ε, and the sunlight is AM1.5G. The sphere is far smaller than the wavelength, and a value for a range is a mean over photon energy. The dip is the lowest clear local minimum from 390 to 750 nm, and its place is only rough.", "r²SCAN misplaces the f levels of La, so the transitions from or to them are unreliable.", "The lowest plasmon is taken as the first energy at which ε₁ rises through zero with an ε₂ under 2, or under 5 if that zero is sharp. The strongest peak of energy loss can lie far higher. Over 8 eV ε₁ often grazes zero, so the plasmon can be many eV wide, and another zero could have counted. Its energy hasn't been tested against measurement.", "The remaining notes are on the crystal's structure and ground state.", "r²SCAN puts the magnetic metals Cr, Fe and Co too low in energy beside many of their compounds, so one that has been made can seem unstable, most of all where that element is among its competing phases."], "structure": {"cell": {"a": 17.087, "b": 7.124, "c": 6.379, "beta": 107.26}, "sites": [["La", "4g", 0, 0.2478, 0], ["La", "4i", 0.2992, 0, 0.8154], ["La", "8j", 0.1143, 0.2491, 0.5931], ["Co", "4i", 0.4655, 0, 0.656], ["Bi", "4i", 0.1941, 0, 0.2099]], "relaxed_in": "r²SCAN", "starting_structure": "a calculated one from the Alexandria database"}, "values": {"unscreened_plasma_energy_of_free_electrons_eV": 2.21, "least_unscreened_plasma_energy_over_polarisations_eV": 1.54, "polarisation_of_plasmon_and_onset": "in the direction in which the crystal conducts best", "lowest_plasmon_eV": 10.79, "interband_onset_eV": null, "reflectance_percent": {"450 nm": 49, "550 nm": 50, "633 nm": 52, "650 nm": 53}, "permittivity_at_633_nm": {"ε1": -0.88, "ε2": 17}, "dip_in_reflectance": {"wavelength_nm": 480, "reflectance_percent": 48}, "interband_ε2": {"0.5 eV": 60, "0.75 eV": 50, "1 eV": 41, "1.25 eV": 29, "1.5 eV": 23, "2 eV": 17, "3 eV": 15, "5 eV": 7.2}, "plasmonic_quality_−ε1/ε2_at_633_nm": 0.05, "colour_CIELAB": {"L*": 76, "a*": 1, "b*": 1, "C*": 2}, "sunlight_absorbed_by_an_opaque_piece_percent": 44, "daylight_through_a_10_nm_film_percent": 27, "width_of_hyperbolic_range_eV": 0.0, "absorption_of_a_small_sphere_in_water_um2_per_um3": {"400 to 700 nm": 16, "700 to 1350 nm": 5.5}, "mean_interband_ε2_from_800_to_2500_nm": 39}, "ground_state": {"method": "r²SCAN", "program": "dft", "energy_above_hull_meV_per_atom": 88, "magnetic_order": "none"}, "notes_on_the_results": {"notes": ["The free electrons' plasma energy is 2.21 eV (2.5 at 47° from c, 2.4 along b and 1.5 at 30° from a). The plasmon is given for light polarised in the direction in which the crystal conducts best. With the transitions between bands, the lowest plasmon lies at 10.79 eV, where that polarisation's ε₁ rises through zero and ε₂, with the free electrons' part, is 0.80.", "For light polarised in the direction in which the crystal conducts best, the ε₂ of the transitions between bands is already over 1 at 0.3 eV, the lowest energy that is looked at, so no onset is given. A clear window, in which it stays under 1 just above the plasmon, is looked for only where the plasmon lies under 5 eV.", "At 633 nm, by axis, ε is −4.7 + 17i at 49° from c, 0.54 + 19i along b and 1.5 + 15i at 32° from a. Depending on the polarisation, the reflectance runs from 47 to 57%, a contrast of 10 points.", "The absorption of a small sphere of it in water has no strong, clear peak between 0.5 and 5 eV, but rises to 75 μm² per μm³ by 5 eV. The sphere's plasmon needs ε₁ near −3.5 and a small ε₂.", "From 1.24 eV to 3.04 eV, ε₁ is negative for one polarisation and positive for another, and that is the widest of several such stretches. But to count as hyperbolic it has to be larger in size than ε₂ in both, and no such range is 0.05 eV wide. Within that stretch it comes nearest at 2.36 eV, where ε is −2.7 + 15i at 51° from c and 2.8 + 15i at 34° from a."]}, "run_times": {"this_property": ["r²SCAN single point with independent-particle optics (12 atoms, 160 k-points, 80-point k-mesh for the optics, 284 bands, k·p interpolation between the k-points): 72 s on 16 vCPUs (AMD EPYC)."]}}